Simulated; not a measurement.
{"material": "amorphous Ti₆₄Si₃₆ oxide", "family": "optical oxide films and glasses", "design": {"base": "Ti", "second": "Si", "second_percent": 36, "third": null, "third_percent": 0, "fourth": null, "fourth_percent": 0}, "nominal_atomic_percent": {"O": 66.67, "Si": 12.0, "Ti": 21.33}, "method": "One cell of this glass, which learned potentials quenched from the melt and DFT then relaxed. One cell's values scatter about the glass's. Springs kept the hot anions from pairing. So fast a quench leaves more disorder than a real glass has, and the composition may really crystallise or unmix. VASP then calculated the cells in r²SCAN+rVV10 at one k-point, without spin. A cell counts as relaxed if no force is over 0.15 eV/Å. A learned potential proposes how the ions follow a strain or a field, and directions in which it slides are pinned. That can leave one cell's modulus a fifth too high. The moduli are Voigt's averages, an upper bound. Neighbours are counted within 1.32 times the cation's usual distance to its three nearest anions, and their means are over the cations. The mean bond length averages each kind of bond's median. The formation energy is from the elements' crystals and molecules, whose runs had their own cutoff and k-meshes, with no correction. The electrons' responses are plain r²SCAN's. The spectrum is of independent electrons on a finer mesh, with the empty bands raised by HSE06's shift. Tauc's line is fitted where α is 30,000 to 200,000 per cm, and no gap is given where it ends well below the cells' lowest transitions. The index is at 633 nm, from ε∞ in a finite field, with that spectrum's dispersion.", "check_against_measurements": {"summary": "Against measurements on dense films and bulk glasses of oxides and oxynitrides, this method's mean error, and its root-mean-square error in a change, were: density 1% low and 5% (45 cases); Young's modulus 18% low and 21% (29 cases); index 1% high and 3% (34 cases); dielectric constant κ 3% low and 37% (76 cases); Tauc gap 13% low and 23% (31 cases, and 1 with no value). Over amorphous materials of all sorts, they were 1% high and 2% for 50 bond lengths, and 1% high and 13% for 53 coordination numbers. No formation energy or thermal conductivity was compared.", "properties": {"density": {"bar": "met", "least_change_taken_as_resolved": "12%"}, "Young's modulus": {"bar": "missed, with an error in a change of 21% (23% among films), against a bar of 11% and 64% for predicting no change", "least_change_taken_as_resolved": "26%"}, "refractive index": {"bar": "missed, with an error in a change of 4.1% among films, against a bar of 3.5% and 19% for predicting no change", "least_change_taken_as_resolved": "7%"}, "dielectric constant κ": {"bar": "missed, with an error in a change of 37% (45% among films), against a bar of 15% and 90% for predicting no change", "least_change_taken_as_resolved": "57%"}, "Tauc gap": {"bar": "missed, with an error in a change of 23%, against a bar of 9% and 39% for predicting no change", "least_change_taken_as_resolved": "26%"}, "mean bond length": {"bar": "missed, with an error in a change of 2.7% among films, against a bar of 2% and 22% for predicting no change", "least_change_taken_as_resolved": "4%"}, "mean coordination number": {"bar": "missed, with an error in a change of 13% (15% among films), against a bar of 10% and 69% for predicting no change", "least_change_taken_as_resolved": "17%"}}}, "atoms_in_the_cell": {"O": 66, "Si": 12, "Ti": 21}, "density_g_per_cm3": 3.265, "youngs_modulus_gpa": 92.065, "mean_coordination": 4.788, "mean_bond_length_angstrom": 1.83, "formation_energy_ev_per_atom": -3.147, "static_dielectric_constant": 13.748, "refractive_index": 2.028, "tauc_gap_ev": 4.292, "bulk_modulus_gpa": 64.14, "shear_modulus_gpa": 36.512, "electronic_dielectric_constant": 3.925, "hse06_gap_between_levels_at_gamma_ev": 4.049, "failures": [], "structure_from_the_learned_potential": {"cubic_cell_side_angstrom": 10.669, "positions_angstrom": {"O": [[0.454, 5.005, 10.432], [0.506, 2.121, 10.07], [1.156, 5.953, 2.32], [2.309, 8.194, 3.397], [2.666, 0.937, 0.164], [3.155, 5.283, 9.667], [2.494, 7.633, 0.872], [2.311, 5.177, 4.83], [5.263, 3.39, 3.808], [0.157, 8.255, 1.693], [2.0, 0.491, 8.457], [1.426, 0.58, 2.516], [10.209, 5.38, 7.15], [2.694, 2.801, 3.485], [4.417, 1.241, 2.08], [7.635, 9.847, 4.706], [10.66, 3.705, 2.716], [6.629, 7.598, 6.568], [10.668, 0.828, 6.731], [4.434, 9.427, 1.16], [6.841, 0.86, 7.586], [4.831, 7.072, 0.017], [8.198, 7.396, 4.25], [8.917, 9.835, 6.885], [1.939, 6.492, 7.184], [1.911, 3.392, 8.181], [8.315, 2.397, 5.946], [0.448, 10.137, 10.47], [0.124, 9.726, 4.39], [7.79, 2.93, 3.52], [8.897, 0.851, 9.209], [9.687, 10.531, 2.026], [5.185, 9.068, 4.096], [9.635, 2.983, 7.973], [6.675, 8.647, 8.889], [6.561, 10.409, 2.286], [0.897, 8.843, 7.932], [6.692, 4.373, 6.029], [4.071, 4.901, 6.795], [4.941, 2.427, 6.123], [7.309, 2.923, 9.497], [4.817, 6.939, 8.106], [0.016, 3.426, 5.639], [2.326, 3.476, 1.075], [4.527, 2.396, 8.746], [8.871, 4.952, 4.776], [2.527, 2.194, 6.055], [7.596, 6.259, 10.614], [10.067, 1.42, 4.014], [6.552, 5.629, 3.393], [8.73, 8.956, 0.258], [8.954, 5.85, 2.289], [5.897, 0.992, 4.479], [3.405, 0.185, 4.442], [5.87, 0.579, 10.551], [3.815, 7.236, 5.488], [9.583, 7.356, 8.868], [10.054, 7.866, 6.077], [4.55, 9.429, 7.217], [8.91, 3.82, 0.449], [6.013, 4.203, 1.272], [3.97, 5.251, 2.622], [3.314, 8.862, 9.471], [7.853, 5.444, 7.902], [5.728, 4.964, 9.165], [2.174, 9.458, 6.034]], "Si": [[5.621, 8.355, 7.705], [3.784, 8.308, 0.235], [6.306, 10.201, 3.87], [5.466, 4.606, 2.764], [2.996, 5.986, 6.086], [4.544, 6.035, 9.49], [8.116, 5.912, 3.676], [1.533, 7.548, 2.139], [5.32, 0.102, 1.312], [1.355, 0.7, 9.949], [10.106, 9.469, 0.89], [0.036, 0.186, 3.24]], "Ti": [[3.441, 8.878, 4.661], [0.254, 9.651, 6.217], [10.215, 4.894, 1.458], [0.874, 2.466, 6.842], [3.706, 3.103, 7.283], [6.225, 5.582, 7.236], [8.673, 0.924, 7.334], [9.532, 3.077, 4.11], [1.856, 4.033, 10.034], [8.112, 7.784, 9.735], [3.955, 1.801, 4.569], [2.653, 9.529, 7.907], [7.141, 4.535, 10.588], [9.327, 2.512, 9.694], [8.166, 8.443, 5.688], [6.108, 1.58, 9.07], [2.361, 4.603, 3.121], [8.87, 4.357, 6.683], [0.174, 7.042, 7.539], [6.685, 2.658, 4.95], [2.653, 1.721, 1.808]]}}, "structure_relaxed_by_dft": {"cubic_cell_side_angstrom": 10.684, "positions_angstrom": {"O": [[0.471, 5.008, 10.438], [0.524, 2.128, 10.079], [1.167, 5.96, 2.325], [2.304, 8.212, 3.41], [2.679, 0.942, 0.174], [3.174, 5.281, 9.684], [2.524, 7.641, 0.892], [2.297, 5.184, 4.849], [5.284, 3.376, 3.8], [0.173, 8.263, 1.679], [2.012, 0.488, 8.466], [1.424, 0.584, 2.534], [10.203, 5.431, 7.083], [2.705, 2.806, 3.5], [4.414, 1.25, 2.105], [7.674, 9.863, 4.691], [0.013, 3.706, 2.725], [6.644, 7.615, 6.569], [10.671, 0.83, 6.745], [4.448, 9.459, 1.136], [6.824, 0.865, 7.618], [4.852, 7.089, 0.008], [8.205, 7.387, 4.261], [8.901, 9.841, 6.909], [1.943, 6.511, 7.209], [1.91, 3.399, 8.189], [8.305, 2.4, 5.981], [0.454, 10.156, 10.486], [0.115, 9.729, 4.396], [7.809, 2.908, 3.533], [8.926, 0.869, 9.211], [9.701, 10.535, 2.027], [5.199, 9.077, 4.116], [9.673, 3.042, 8.0], [6.678, 8.653, 8.9], [6.561, 10.435, 2.3], [0.882, 8.872, 7.94], [6.698, 4.394, 6.026], [4.063, 4.912, 6.81], [4.95, 2.445, 6.134], [7.336, 2.955, 9.482], [4.828, 6.947, 8.113], [0.011, 3.418, 5.648], [2.316, 3.483, 1.093], [4.534, 2.433, 8.774], [8.872, 4.937, 4.766], [2.532, 2.203, 6.074], [7.629, 6.263, 10.626], [10.069, 1.412, 4.022], [6.566, 5.622, 3.374], [8.75, 8.959, 0.247], [8.981, 5.839, 2.285], [5.905, 0.978, 4.519], [3.404, 0.179, 4.457], [5.88, 0.626, 10.586], [3.816, 7.248, 5.504], [9.594, 7.352, 8.881], [10.068, 7.9, 6.092], [4.551, 9.434, 7.211], [8.929, 3.827, 0.442], [6.006, 4.199, 1.259], [3.97, 5.25, 2.637], [3.305, 8.862, 9.48], [7.865, 5.435, 7.914], [5.748, 4.979, 9.178], [2.167, 9.459, 6.043]], "Si": [[5.631, 8.363, 7.704], [3.798, 8.321, 0.233], [6.32, 10.211, 3.885], [5.469, 4.602, 2.759], [2.992, 5.998, 6.098], [4.558, 6.045, 9.501], [8.129, 5.908, 3.667], [1.544, 7.555, 2.144], [5.324, 0.121, 1.323], [1.37, 0.699, 9.964], [10.127, 9.477, 0.887], [0.029, 0.178, 3.249]], "Ti": [[3.446, 8.888, 4.672], [0.249, 9.673, 6.229], [10.249, 4.885, 1.456], [0.871, 2.464, 6.857], [3.705, 3.117, 7.301], [6.239, 5.592, 7.242], [8.654, 0.908, 7.35], [9.553, 3.076, 4.111], [1.874, 4.027, 10.055], [8.118, 7.791, 9.747], [3.954, 1.796, 4.595], [2.659, 9.53, 7.913], [7.156, 4.539, 10.602], [9.36, 2.536, 9.699], [8.186, 8.456, 5.68], [6.113, 1.616, 9.097], [2.356, 4.606, 3.138], [8.874, 4.365, 6.684], [0.172, 7.06, 7.554], [6.689, 2.653, 4.958], [2.651, 1.726, 1.822]]}}, "run_times": ["melt and quench on the learned potential PET-MAD-S 1.6 (with VASP's single points, to correct its pressure), 6 runs (99 to 102 atoms): 3,462 to 10,474 s each on 4 vCPUs (AMD EPYC, Intel Xeon).", "r²SCAN+rVV10 relaxation in VASP, 6 runs (99 to 102 atoms): 410 to 3,912 s each on 16 vCPUs (AMD EPYC, Intel Xeon).", "r²SCAN response to a field in VASP, 4 runs (99 to 102 atoms): 877 to 2,143 s each on 16 vCPUs (AMD EPYC, Intel Xeon).", "r²SCAN+rVV10 force constants in VASP, 4 runs (99 to 102 atoms): 906 to 2,073 s each on 16 vCPUs (AMD EPYC).", "r²SCAN+rVV10 elastic constants in VASP, 6 runs (99 to 102 atoms): 883 to 2,873 s each on 16 vCPUs (AMD EPYC, Intel Xeon).", "HSE06 levels in VASP, 4 runs (99 to 102 atoms): 209 to 266 s each on 16 vCPUs (AMD EPYC, Intel Xeon).", "r²SCAN optical spectrum in VASP, 4 runs (99 to 102 atoms): 674 to 1,056 s each on 16 vCPUs (AMD EPYC)."]}